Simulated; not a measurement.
{"formula": "TlIn2TaCl8", "space_group": "P-1", "property": "Bader charges", "method": {"name": "r²SCAN+rVV10, with Bader's analysis of the density", "program": "our DFT code", "known_error": "In our tests on over 100 crystals, our DFT code's and VASP's mean charges of an element differed by 0.01 e in the median, and by about 0.3 e at most, in perchlorates, where our DFT code's match a calculation with all the electrons."}, "notes": ["Sites are numbered by element in the order of the structure's list, and are given only where an element's atoms differ by 0.05 e or more.", "A Bader charge is not an oxidation state: in a salt it's usually smaller, and in an alloy it also counts how the atoms share the space.", "Our own script averages the atoms' charges, and gives any maximum of the density on a bond between two like atoms of a non-metal or metalloid to those atoms.", "The values leave out spin–orbit coupling.", "The remaining notes are on the crystal's structure and ground state.", "The gap of a halide in r²SCAN+rVV10 is typically 25 to 35% too narrow, by our tests."], "values": {"mean_charges_e": {"Tl": 0.79, "In": 0.81, "Ta": 2.57, "Cl": -0.62}, "charges_of_unlike_sites_e": {"Cl1": -0.61, "Cl2": -0.6, "Cl3": -0.57, "Cl4": -0.7}, "mean_basin_volumes_Å3": {"Tl": 33.1, "In": 31.3, "Ta": 10.9, "Cl": 30.6}}, "structure": {"cell": {"a": 6.535, "b": 6.618, "c": 8.669, "alpha": 74.52, "beta": 78.36, "gamma": 87.71}, "sites": [["Tl", "1a", 0, 0, 0], ["In", "2i", 0.494, 0.4473, 0.2543], ["Ta", "1b", 0, 0, 0.5], ["Cl", "2i", 0.0199, 0.2778, 0.2562], ["Cl", "2i", 0.1303, 0.2346, 0.6219], ["Cl", "2i", 0.3394, 0.9056, 0.4025], ["Cl", "2i", 0.4081, 0.7541, -0.0102]], "relaxed_in": "r²SCAN+rVV10", "starting_structure": "a calculated one from the Alexandria database"}, "ground_state": {"method": "r²SCAN+rVV10", "program": "our DFT code", "energy_above_hull_meV_per_atom": 69, "magnetic_order": "none"}, "run_times": {"this_property": ["Our DFT code, r²SCAN+rVV10 single point with Bader charges (12 atoms, 120 k-points): 16 s on 16 vCPUs (Intel Xeon)."]}}